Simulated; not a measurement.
{"formula": "Nb2AsP", "space_group": "Imm2", "property": "orbital make-up of the electronic states", "method": {"name": "r²SCAN, with Löwdin's projections of the states", "program": "our DFT code", "known_error": "In our tests on 61 crystals, our DFT code and VASP agreed within 0.05 eV on a centre and 1 point on a share nine times in ten, but another choice of orbitals often changes a share by 10 to 60% of itself, and typically moves a centre by 0.1 eV, or by 0.3 for an early metal's d and 0.7 for a metal's p."}, "notes": ["Our DFT code projects the states on free atoms' orbitals, made orthogonal by Löwdin's method, and our own script averages over energy, so counts and shares are approximate.", "A shell's centre is the mean energy of the middle 80% of its filled states, over all its element's atoms, and its marks are the means around their 10% and 90% points. Its count includes its share of the bonds, so a formally empty shell has one too.", "Energies are from the Fermi level, and states are counted down to −17 eV. A shell may have gaps between its marks, so its centre is a mean and needn't be a level. Weight in a distant band can pull a mark far out, and the centre too.", "Densities of states are of both spins, and are converged to about 5%, except beside narrow peaks and in dips. Those at the Fermi level are averaged over about 0.1 eV, so beside a steep edge they take in its tail.", "The rest of the states lies in shells that aren't named, such as most elements' outer s, or in no orbital, as between the atoms. Most metals' empty p shells aren't projected on, so their neighbours' counts and shares take in part of that weight."], "structure": {"cell": {"a": 3.38, "b": 3.417, "c": 11.616}, "sites": [["Nb", "2a", 0, 0, 0], ["Nb", "2b", 0, 0.5, 0.2415], ["As", "2a", 0, 0, 0.4128], ["P", "2b", 0, 0.5, 0.6631]], "relaxed_in": "r²SCAN", "starting_structure": "a calculated one from the Open Quantum Materials Database"}, "values": {"filled_shells": {"Nb 4d": {"electrons_per_atom": 4.3, "centre_eV": -2.7, "lower_mark_eV": null, "upper_mark_eV": -0.6}, "As 4s": {"electrons_per_atom": 1.4, "centre_eV": -11.65, "lower_mark_eV": -12.7, "upper_mark_eV": -9.2}, "As 4p": {"electrons_per_atom": 3.5, "centre_eV": -3.79, "lower_mark_eV": -5.8, "upper_mark_eV": -1.8}, "P 3p": {"electrons_per_atom": 3.5, "centre_eV": -3.91, "lower_mark_eV": -5.8, "upper_mark_eV": -2.0}}, "states_at_the_fermi_level_per_eV_per_atom": 0.1, "mean_states_per_eV_per_atom_in_ranges_from_the_fermi_level": {"−1.5 to 0 eV": 0.63, "−0.3 to 0 eV": 0.13, "0 to 0.3 eV": 0.18, "0 to 1.5 eV": 0.43}, "shares_at_the_fermi_level_percent": {"Nb 4d": 86, "As 4p": 6, "P 3p": 6, "the rest": 3}, "states_at_the_fermi_level_per_eV_per_atom_of_its_element": {"Nb 4d": 0.17, "As 4s": 0.001, "As 4p": 0.023, "P 3p": 0.022}}, "ground_state": {"method": "r²SCAN", "program": "our DFT code", "energy_above_hull_meV_per_atom": 8, "magnetic_order": "none"}, "notes_on_the_results": {"notes": ["Part of Nb 4d lies far down, among the s bands, which pull its lower mark down to −7.5 eV, so that isn't given as a value.", "Within 1.5 eV of the Fermi level the density of states, per eV and atom and averaged over about 0.1 eV, is highest (1.06) at −0.70 eV. It stays above half of that from −1.43 to −0.43 eV. Within 1.5 eV of the Fermi level it is lowest (0.084) at −0.05 eV."]}, "run_times": {"this_property": ["Our DFT code, r²SCAN single point with density of states (4 atoms, 11×11×11 k-mesh, 20×20×20 k-mesh for the density of states): 24 s on 16 vCPUs (AMD EPYC)."]}}